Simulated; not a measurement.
{"formula": "La5Sn2O12", "space_group": "C2/m", "property": "surface energy and work function", "of": {"face": "(1 1 -2)", "termination": "O, with SnO4 at 0.36 Å, O at 0.73 Å and 5 La at 1.20 Å beneath it as cut"}, "method": {"name": "r²SCAN on a slab", "program": "dft", "known_error": "In our r²SCAN tests on four faces of Fe and Ni, work functions were 0.25 to 1.0 eV too low, and Fe's mean surface energy matched measurement; other magnets' are untested."}, "notes": ["The slab was started in the crystal's magnetic order, and no other was tried at the face.", "The surface stress is rough: in our test on one face of a metal, it went from 0.8 to 1.9 N/m with the mesh and the thickness.", "The cut breaks 10.9 La–O (2.46 to 2.53 Å) and 2.2 Sn–O (2.12 Å) bonds per nm², for the two new faces together.", "The slab is bare and stoichiometric. A learned potential (PET-OMat) chose its cut and starting positions, from which r²SCAN relaxed it. A reconstruction may have been missed, and no other thickness was tried.", "The values leave out spin–orbit coupling.", "The remaining notes are on the crystal's structure and ground state.", "r²SCAN can give a metal moments that are too large, or that the real one lacks, and can choose the wrong order."], "caution": "The crystal's structure or ground state is in some doubt; see the notes after the results.", "structure": {"cell": {"a": 13.099, "b": 6.216, "c": 7.751, "beta": 107.09}, "sites": [["La", "2a", 0, 0, 0], ["La", "4i", 0.3027, 0, 0.6605], ["La", "4i", 0.3055, 0, 0.1428], ["Sn", "4h", 0, 0.2431, 0.5], ["O", "4i", -0.0001, 0, 0.682], ["O", "4i", 0.4986, 0, 0.6788], ["O", "8j", 0.1556, 0.2482, 0.0757], ["O", "8j", 0.1632, 0.2655, 0.5834]], "relaxed_in": "r²SCAN", "starting_structure": "a calculated one from the Alexandria database", "slab": {"atoms": 76, "thickness_A": 13.2, "surface_cell": {"a": 7.25, "b": 12.65, "gamma": 90.6}}}, "values": {"surface_energy_J_per_m2": 0.72, "work_function_eV": 5.68, "tensile_surface_stress_averaged_over_directions_N_per_m": 1.1, "outer_atoms_move_out_from_slab_middle_A": {"O": 0.0}}, "ground_state": {"method": "r²SCAN", "program": "dft", "energy_above_hull_meV_per_atom": 64, "magnetic_order": "ferromagnetic", "kind_of_order_is_decided_in_this_method": false}, "notes_on_the_results": {"notes": ["The slab has a gap of 0.15 eV, at whose middle the Fermi level is taken.", "Another cut of this face gives 0.69 J/m², as the mean of its two sides.", "The remaining notes are on the crystal's structure and ground state.", "The crystal's carriers and moments are those of holes in its anions' p bands. A functional without exact exchange spreads such holes too far, and so can a hybrid on the same symmetric structure. A real crystal would probably trap them, on single anions or in bonds between two, and not be a magnetic metal."]}, "run_times": {"this_property": ["The learned potential PET-OMat, first guess at the structure, which DFT may not use (19 atoms): 8 s on 4 vCPUs (AMD EPYC).", "The learned potential PET-OMat, screening and relaxations of candidate slabs, 3 runs (at most 96 atoms): from 86 s (1 face) to 5.3 min (14 faces) on 16 vCPUs, summing to 8.8 min.", "r²SCAN relaxation in a fixed cell, 7 runs (spin-polarised, cell with vacuum): from 96 s (38 atoms, 30 k-points, 6 steps) to 9.0 min (76 atoms, 15 k-points, 12 steps) on 16 vCPUs (AMD EPYC), summing to 30 min.", "r²SCAN single point, 12 runs: from 56 s (19 atoms, 9×9×9 k-mesh, spin-polarised) to 8.2 min (76 atoms, 40 k-points, spin-polarised, cell with vacuum) on 16 vCPUs (AMD EPYC), summing to 37 min.", "r²SCAN single point with band energies, 4 runs (cell with vacuum): from 2.6 min (76 atoms, 45 k-points, bands at 14 k-points) to 12 min (76 atoms, 40 k-points, bands at 17 k-points, spin-polarised) on 16 vCPUs (AMD EPYC), summing to 25 min.", "Together these used 27 vCPU-hours.", "These runs were for 6 cuts of its faces together."]}}